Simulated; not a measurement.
{"formula": "Be2PN3", "space_group": "Cmc2_1", "property": "vacancy", "of": {"defect": "N vacancy", "site": ["N", "4a", 0, 0.3509, 0.8554], "charge": 0}, "method": {"name": "r²SCAN supercell, relaxed in a fixed cell", "program": "dft", "known_error": "In 25 pure metals the vacancy's energy was 0.3 eV from the measured one on average and up to 1.1 eV off, and five vacancies other than O's in compounds with a gap were 0.2 to 1.1 eV too low; no alloy or metallic compound was checked, and of magnetic compounds only two oxides, whose O vacancies were 0.3 and 0.9 eV too high."}, "notes": ["It is in a supercell of 96 atoms that repeats every 9.7 Å.", "In the compound the chemical potential of N is at most its element's, and wherever it is lower, the vacancy costs less by as much.", "Only the neutral defect was calculated, though in a crystal with a gap a charged one may cost less.", "An element's sites are numbered in the order in which the structure lists them.", "The remaining notes are on the crystal's structure and ground state.", "The gap in r²SCAN is typically 20 to 30% too narrow, by our tests."], "structure": {"cell": {"a": 8.428, "b": 4.873, "c": 4.564}, "sites": [["Be", "8b", 0.1714, 0.1613, 0], ["P", "4a", 0, 0.3236, 0.484], ["N", "4a", 0, 0.3509, 0.8554], ["N", "8b", 0.16, 0.1733, 0.3794]], "relaxed_in": "r²SCAN", "starting_structure": "a calculated one, made by putting other elements into a structure from the Materials Project or the Crystallography Open Database and relaxing it with the learned potential PET-OMat"}, "values": {"formation_energy_with_its_atom_put_in_its_element_eV": 4.62, "the_same_with_no_atom_moved_eV": 5.17, "element_as": "N₂ molecules", "change_of_net_moment_muB": 1.0}, "ground_state": {"method": "r²SCAN", "program": "dft", "energy_above_hull_meV_per_atom": 0, "magnetic_order": "none"}, "notes_on_the_results": {"notes": ["Of the sites that DFT relaxed, the cheapest is N1.", "Relaxing moves the nearest atoms: 2 P by 0.06 Å inwards on average; 2 Be by 0.21 Å outwards.", "The crystal's gap in r²SCAN is 5.53 eV, and the vacancy leaves 1.0 electrons in it, about 0.3 eV above the valence band, and 1.0 electrons in it, about 2.3 eV above the valence band, and 1.0 empty states in it, about 3.6 eV above the valence band, and 1.0 empty states in it, about 5.2 eV above the valence band. Further empty levels lie down to about 0.2 eV under the conduction band.", "A learned potential (PET-OMat) gave DFT its first guesses, and found no other low minimum by pushing the atoms around this vacancy. Also relaxed: N2, 0.98 eV higher (its largest move is P's 0.39 Å and its highest filled level lies about 3.2 eV above the valence band)."]}, "run_times": {"this_property": ["The learned potential PET-OMat, relaxations of a supercell with a vacancy (95 atoms, 2 defect positions): 2.0 min on 16 vCPUs (AMD EPYC).", "r²SCAN relaxation in a fixed cell, 7 runs (2×2×2 k-mesh): from 18 s (96 atoms, 5 steps) to 59 s (95 atoms, 14 steps) on 16 vCPUs (AMD EPYC), summing to 4.5 min.", "r²SCAN single point, 9 runs (95 atoms, spin-polarised): from 22 s (2×2×2 k-mesh) to 51 s (3×3×3 k-mesh) on 16 vCPUs (AMD EPYC), summing to 4.3 min.", "r²SCAN single point, 2 runs (12 atoms): 4 s (64 k-points) and 6 s (216 k-points) on 4 vCPUs (AMD EPYC).", "Together these used 2.9 vCPU-hours.", "Its runs, timed or not, include those on the perfect crystal, but not any shared ones behind its element's energy."]}}